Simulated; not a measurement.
{"formula": "La3MgIr", "space_group": "P-1", "property": "relaxed structure and formation energy", "method": {"name": "r²SCAN", "program": "our DFT code", "known_error": "On alloys and other crystals with few anions or none in our tests, it missed measured formation enthalpies by 0.05 eV per atom and volumes by 1.5% on average. Its competing phases and elements may have used any of our builds. Put on one zero, their energies agreed within 0.13 meV per atom in nine of ten, but about one magnetic run in fifty ended in another state."}, "notes": ["The values with spin–orbit coupling rest on a further run, with no atom moved. All the others leave it out. In our tests on six compounds, our DFT code and VASP differed by 0.01 eV per atom on average in the coupling's effect on the formation energy.", "The hull is built from a list of measured and predicted phases of these elements, in the same method. Most of those were relaxed by a learned potential and then loosely by DFT, which in a few left the potential's cell as it was.", "In our tests the cohesive energies of 22 transition metals missed by 0.4 eV per atom on average, and a compound carries its elements' errors in proportion.", "The states at the Fermi level are averaged over about 0.1 eV.", "A label such as La1 counts that element's sites, in the structure's order.", "The formation energy is relative to double hcp La, hcp Mg and fcc Ir.", "Our list of phases has no other structure of this formula, so none was compared."], "values": {"formation_energy_eV_per_atom": -0.427, "energy_above_hull_meV_per_atom": 55, "cohesive_energy_eV_per_atom": 4.55, "band_gap_eV": 0.0, "states_at_fermi_level_per_eV_per_atom": 0.87, "unenhanced_sommerfeld_coefficient_mJ_per_K2_per_mol_of_atoms": 2.06, "density_g_per_cm3": 6.72, "volume_Å3_per_atom": 31.3, "magnetic_order": "none", "formation_energy_with_spin_orbit_eV_per_atom": -0.416, "band_gap_with_spin_orbit_eV": 0.0, "states_at_fermi_level_with_spin_orbit_per_eV_per_atom": 0.86, "dimensions_of_bonding": 3, "is_polar": false, "nearest_neighbours_Å": {"La–Ir": 2.77, "Mg–Mg": 3.03}, "neighbours": {"La1": "2 Ir at 2.77 and 3.38 Å, 3 Mg (1 at 3.46, 1 at 3.50 and 1 at 3.53 Å) and 5 La at 3.68 to 3.88 Å", "La2": "3 Ir (1 at 2.89, 1 at 3.09 and 1 at 3.11 Å), 2 Mg at 3.49 and 3.81 Å and 8 La at 3.65 to 4.17 Å", "La3": "2 Ir at 2.77 and 2.99 Å (94° apart), 3 Mg (2 at 3.62 and 1 at 3.74 Å) and 6 La at 3.65 to 3.95 Å", "Mg": "1 Mg at 3.03 Å and 8 La at 3.46 to 3.81 Å", "Ir": "7 La at 2.77 to 3.38 Å and 1 Ir at 3.07 Å"}, "lowest_mixture_of_other_formulas": [{"formula": "La23Mg4Ir7", "space_group": "P6_3mc", "share_of_atoms": 0.591, "formation_energy_eV_per_atom": -0.495, "structure_is_from": "the Materials Project"}, {"formula": "La3Mg3Ir", "space_group": "Fd-3m", "share_of_atoms": 0.304, "formation_energy_eV_per_atom": -0.386, "structure_is_by_analogy": true}, {"formula": "La2Ir", "space_group": "Pnma", "share_of_atoms": 0.104, "formation_energy_eV_per_atom": -0.685, "structure_is_from": "Alexandria"}], "energy_above_that_mixture_meV_per_atom": 55}, "structure": {"cell": {"a": 6.065, "b": 6.963, "c": 8.888, "alpha": 100.79, "beta": 104.04, "gamma": 114.58}, "sites": [["La", "2i", 0.0705, 0.1755, 0.3145], ["La", "2i", 0.2798, 0.8202, 0.0917], ["La", "2i", 0.3564, 0.456, 0.764], ["Mg", "2i", 0.3194, 0.7586, 0.4771], ["Ir", "2i", 0.2403, 0.1729, 0.9792]], "relaxed_in": "r²SCAN", "before_relaxation": {"source": "a calculated one from the Open Quantum Materials Database", "space_group": "P-1", "cell": {"a": 6.01, "b": 6.978, "c": 8.864, "alpha": 99.98, "beta": 103.31, "gamma": 114.64}, "sites": [["La", "2i", 0.059, 0.1767, 0.3147], ["La", "2i", 0.2832, 0.8246, 0.099], ["La", "2i", 0.3459, 0.4584, 0.767], ["Mg", "2i", 0.3363, 0.7559, 0.4799], ["Ir", "2i", 0.241, 0.1733, 0.9778]]}}, "notes_on_the_results": {"notes": ["DFT reaches this structure both by itself and after a learned potential has taken the relaxation's first steps. No distortion of lower symmetry was looked for, except any that an order of spins or orbitals brings, so the crystal may be unstable against one.", "No lower state came from starting with parallel or opposed spins."]}, "run_times": {"relaxation_and_ground_state": ["The learned potential PET-MAD, first guess at the structure, which DFT may not use (10 atoms): 20 s on 4 vCPUs (Intel Xeon).", "Our DFT code, r²SCAN single point, 2 runs (10 atoms, spin-polarised): 41 s (40 k-points) and 43 s (48 k-points) on 4 vCPUs (AMD EPYC).", "Our DFT code, r²SCAN single point, 11 runs (10 atoms): from 10 s (120 k-points, light settings) to 38 s (120 k-points, spin-polarised, light settings) on 16 vCPUs (AMD EPYC), summing to 4.7 min.", "Our DFT code, r²SCAN relaxation, 3 runs (10 atoms): from 17 s (60 k-points, 7 steps) to 53 s (144 k-points, 13 steps) on 16 vCPUs (AMD EPYC), summing to 1.7 min.", "Our DFT code, r²SCAN single point with band energies (10 atoms, 168 k-points, bands at 434 k-points): 31 s on 16 vCPUs (AMD EPYC).", "Our DFT code, r²SCAN single point with density of states (10 atoms, 60 k-points, 480-point k-mesh for the density of states): 16 s on 16 vCPUs (AMD EPYC).", "Our DFT code, r²SCAN+SOC single point with density of states (10 atoms, 60 k-points, 480-point k-mesh for the density of states): 65 s on 16 vCPUs (AMD EPYC).", "Together these used 2.3 vCPU-hours."]}}